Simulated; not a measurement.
{"formula": "AgIrSbO6", "space_group": "P-31c", "property": "Mössbauer parameters", "of": {"nucleus": "193Ir"}, "method": {"name": "r²SCAN", "program": "dft", "known_error": "These runs use the DFT code's usual PAW data, as the ground state did."}, "notes": ["The hyperfine field rests on the calculated magnetic order, leaves out its orbital and dipolar parts, which can be as large, and isn't given as a value. It has hardly been tested at this nucleus, and may be several times off.", "Spin–orbit coupling is left out, which can move the gradients at and beside Ir and Sb. In our tests it moved some heavy elements' by next to nothing, and Bi's in Bi₂Se₃ by over half.", "The gradients are those of the magnetic state, whose order, uneven filling of the orbitals or slight distortion can give a site a gradient or an asymmetry that the structure's symmetry forbids.", "The gradient at Ir depends on how its open d shell is filled, which spin–orbit coupling, left out here, can change. In our tests on four salts of Fe with nearly degenerate d orbitals, the splittings were mostly 1.6 to 3 times too large.", "The line was fitted to shifts from −2.26 to +0.26 mm/s, so one outside that range may be further off.", "The remaining notes are on the crystal's structure and ground state.", "A non-collinear magnetic order, of which none was calculated, may be lower.", "Without a U, r²SCAN can turn an insulating oxide or halide with moments into a metal.", "The magnetic orders were compared without spin–orbit coupling, which is strong on Ir, and can change which is lowest.", "r²SCAN can give a metal moments that are too large, or that the real one lacks, and can choose the wrong order."], "caution": "The crystal's structure or ground state is in some doubt; see the notes after the results.", "values": {"sites": {"Ir": {"isomer_shift_mm_per_s": 0.38, "quadrupole_splitting_mm_per_s": -0.8, "Vzz_1e21_V_per_m2": -4.97, "asymmetry": 0.54, "Vzz_axis": "at right angles to c", "contact_hyperfine_field_T": null}}}, "structure": {"cell": {"a": 5.246, "c": 9.572}, "sites": [["Ag", "2b", 0, 0, 0], ["Ir", "2c", "1/3", "2/3", 0.25], ["Sb", "2d", "2/3", "1/3", 0.25], ["O", "12i", 0.0092, 0.3754, 0.1381]], "relaxed_in": "r²SCAN", "starting_structure": "a calculated one from the Alexandria database"}, "ground_state": {"method": "r²SCAN", "program": "dft", "energy_above_hull_meV_per_atom": 74, "magnetic_order": "antiferromagnetic"}, "notes_on_the_results": {"notes": ["The parameters are for atoms at rest. Velocities are for the γ ray of 73 keV. The splitting has the sign of eQVzz, for the ground level's tabulated quadrupole moment Q of +751 mb (Stone, IAEA, INDC(NDS)-0833, 2021).", "At Ir the calculation gives a contact hyperfine field of size 57.1 T.", "By Löwdin's projections in the DFT code, Ir's d orbitals hold 6.66 electrons, and dxy + dx²−y² − (dxz + dyz)/2 − dz² is −0.03, with z along the axis of Vzz. These counts move charge from anions to cations, so they compare only between sites with like neighbours, and to about 0.03 electron. A positive imbalance makes Vzz more positive, but uneven p orbitals, which aren't counted, often outweigh it.", "The isomer shift is against Ir metal, from the density at the nucleus by a straight line that is fitted to the measured shifts of 7 sites. So few sites make the known error itself unsure, and five of them are complex ions, which we calculated in salts of our own choice.", "The remaining notes are on the crystal's structure and ground state.", "In its magnetic order, a distortion strains the crystal by up to 0.3% and shifts atoms by up to 0.02 Å, which is averaged out in the structure that is given."]}, "run_times": {"this_property": ["r²SCAN single point with electric field gradients (36 atoms, 224 k-points, spin-polarised): 70 s on 16 vCPUs (Intel Xeon).", "r²SCAN single point with electric field gradients on a coarser k-mesh as a check (36 atoms, 128 k-points, spin-polarised): 59 s on 16 vCPUs (Intel Xeon).", "r²SCAN single point (36 atoms, 192 k-points, spin-polarised): 49 s on 16 vCPUs (AMD EPYC).", "Together these used 47 vCPU-minutes."]}}